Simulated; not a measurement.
{"formula": "C22H18CdN8O8", "space_group": "P-1", "property": "relaxed structure and formation energy", "method": {"name": "r²SCAN+rVV10", "program": "dft", "known_error": "On molecular and organic crystals with hydrogen in our tests, none with a Hubbard U, it put 14 formation energies 0.1 eV per atom below their measured enthalpies, and made volumes 5% too small, on average. Its competing phases and elements may have used one too. Put on one zero, their energies agreed within 0.13 meV per atom in nine of ten, but about one magnetic run in fifty ended in another state."}, "notes": ["The hull is built from a list of measured and predicted phases of these elements, in the same method. Most of those were relaxed by a learned potential and then loosely by DFT, which in a few left the potential's cell as it was.", "The formation energy leaves out zero-point energy, which matters with so much hydrogen, and in our tests those of compounds rich in N–H bonds lay 0.06 to 0.19 eV per atom below their measured enthalpies.", "An organic compound can lie far above the hull and still keep, since its bonds change only over high barriers.", "The groups are judged by their atoms' distances, and leave out bonds to metals.", "A label such as C1 counts that element's sites, in the structure's order.", "The formation energy is relative to hcp Cd, graphite, O₂ molecules, N₂ molecules and H₂ molecules.", "Our list of phases has no other structure of this formula, so none was compared.", "The gap in r²SCAN+rVV10 is typically 20 to 30% too narrow, by our tests."], "caution": "Some of these results are doubtful; see the notes after them.", "values": {"formation_energy_eV_per_atom": -0.171, "energy_above_hull_meV_per_atom": 347, "cohesive_energy_eV_per_atom": 4.98, "band_gap_eV": 2.93, "gap_is_direct": true, "least_direct_gap_eV": 2.93, "density_g_per_cm3": 1.93, "volume_Å3_per_atom": 9.59, "magnetic_order": "none", "covalent_groups_of_non_metals_per_formula_unit": {"C11H9N3O": 2, "NO3": 2}, "dimensions_of_bonding": 1, "is_polar": false, "nearest_neighbours_Å": {"N–H": 1.03, "C–H": 1.08, "C–O": 1.23, "O–N": 1.24, "C–N": 1.34, "C–C": 1.38, "Cd–N": 2.34}, "neighbours": {"Cd": "4 N (2 at 2.34 and 2 at 2.39 Å) and 2 O at 2.36 Å [CdN₄O₂ octahedron, angles 78 to 102°]", "C1, C3, C6 and C9": "1 H at 1.08 Å, 1 N at 1.34 Å and 1 C at 1.38 to 1.40 Å (N–C–C 122 to 123°)", "C2, C4, C8 and C10": "1 H at 1.08 Å and 2 C at 1.38 to 1.40 Å (C–C–C 119°)", "C5": "1 N at 1.39 Å and 2 C at 1.40 Å", "C7": "1 O at 1.23 Å, 1 N at 1.36 Å and 1 C at 1.50 Å", "C11": "3 C (2 at 1.39 and 1 at 1.50 Å)", "O1": "1 N at 1.27 Å and 1 Cd at 2.36 Å (N–O–Cd 129°)", "O2 and O4": "1 N at 1.24 to 1.25 Å", "O3": "1 C at 1.23 Å", "N1 and N4": "2 C at 1.34 Å (118 to 120° apart) and 1 Cd at 2.34 to 2.39 Å", "N2": "3 O (1 at 1.24, 1 at 1.25 and 1 at 1.27 Å)", "N3": "1 H at 1.03 Å and 2 C at 1.36 and 1.39 Å (C–N–C 128°)", "H1, H2, H3, H4, H5, H7, H8 and H9": "1 C at 1.08 Å", "H6": "1 N at 1.03 Å, facing 1 O at 1.86 Å (N–H···O 171°)"}, "lowest_mixture_of_other_formulas": [{"formula": "NH4CH2O2N", "space_group": "Ibam", "share_of_atoms": 0.482, "formation_energy_eV_per_atom": -0.731, "structure_is_from": "the Materials Project"}, {"formula": "C", "share_of_atoms": 0.298}, {"formula": "C3H6N6", "space_group": "P2_1/c", "share_of_atoms": 0.132, "formation_energy_eV_per_atom": -0.23}, {"formula": "CdCO3", "space_group": "R-3c", "share_of_atoms": 0.088, "formation_energy_eV_per_atom": -1.547, "structure_is_from": "the Materials Project"}], "energy_above_that_mixture_meV_per_atom": 347}, "structure": {"cell": {"a": 7.555, "b": 7.877, "c": 9.797, "alpha": 91.28, "beta": 95.74, "gamma": 109.3}, "sites": [["Cd", "1a", 0, 0, 0], ["C", "2i", 0.0184, 0.3409, 0.2117], ["C", "2i", 0.081, 0.4586, 0.3275], ["C", "2i", 0.1173, 0.1247, 0.3197], ["C", "2i", 0.1692, 0.4073, 0.4417], ["C", "2i", 0.1866, 0.2359, 0.4398], ["C", "2i", 0.2983, 0.8239, 0.1276], ["C", "2i", 0.3102, 0.0315, 0.5777], ["C", "2i", 0.4312, 0.8093, 0.2303], ["C", "2i", 0.4284, 0.1329, 0.1385], ["C", "2i", 0.4371, 0.8697, 0.7556], ["C", "2i", 0.4368, 0.0338, 0.7062], ["O", "2i", 0.1376, 0.2186, 0.8454], ["O", "2i", 0.2667, 0.4571, 0.9849], ["O", "2i", 0.2504, 0.8971, 0.4984], ["O", "2i", 0.3368, 0.4578, 0.7754], ["N", "2i", 0.0387, 0.1787, 0.2079], ["N", "2i", 0.2485, 0.3801, 0.8705], ["N", "2i", 0.2772, 0.1892, 0.5562], ["N", "2i", 0.2937, 0.982, 0.0832], ["H", "2i", 0.0484, 0.6224, 0.8806], ["H", "2i", 0.0645, 0.5902, 0.3279], ["H", "2i", 0.1265, -0.009, 0.314], ["H", "2i", 0.1884, 0.7041, 0.0818], ["H", "2i", 0.2238, 0.4983, 0.5323], ["H", "2i", 0.3092, 0.2815, 0.6382], ["H", "2i", 0.3374, 0.7446, 0.7093], ["H", "2i", 0.4225, 0.6769, 0.2628], ["H", "2i", 0.4238, 0.2598, 0.1007]], "relaxed_in": "r²SCAN+rVV10", "before_relaxation": {"source": "a measured one from the Crystallography Open Database", "space_group": "P-1", "cell": {"a": 7.878, "b": 8.234, "c": 9.895, "alpha": 93.22, "beta": 98.04, "gamma": 112.53}, "sites": [["Cd", "1a", 0, 0, 0], ["C", "2i", 0.0418, 0.3291, 0.2281], ["C", "2i", 0.1023, 0.439, 0.351], ["C", "2i", 0.1281, 0.1185, 0.3269], ["C", "2i", 0.1814, 0.387, 0.4641], ["C", "2i", 0.1948, 0.2226, 0.4537], ["C", "2i", 0.2819, 0.8226, 0.1244], ["C", "2i", 0.3104, 0.0248, 0.5821], ["C", "2i", 0.4181, 0.8138, 0.2233], ["C", "2i", 0.4261, 0.1252, 0.1415], ["C", "2i", 0.4358, 0.8724, 0.7554], ["C", "2i", 0.441, 0.0301, 0.7103], ["O", "2i", 0.1768, 0.2067, 0.8659], ["O", "2i", 0.1936, 0.4476, 0.9677], ["O", "2i", 0.2469, 0.8955, 0.4962], ["O", "2i", 0.3348, 0.4514, 0.7969], ["N", "2i", 0.0567, 0.1731, 0.2156], ["N", "2i", 0.2372, 0.372, 0.8789], ["N", "2i", 0.2796, 0.1755, 0.5699], ["N", "2i", 0.281, 0.9754, 0.0848], ["H", "2i", 0.005, 0.641, 0.851], ["H", "2i", 0.082, 0.539, 0.353], ["H", "2i", 0.13, 0.002, 0.322], ["H", "2i", 0.186, 0.724, 0.086], ["H", "2i", 0.216, 0.453, 0.554], ["H", "2i", 0.298, 0.236, 0.639], ["H", "2i", 0.338, 0.775, 0.711], ["H", "2i", 0.41, 0.708, 0.245], ["H", "2i", 0.425, 0.234, 0.117]]}}, "measured": ["The calculation began from the structure of COD 7202771 (Kumar et al., CrystEngComm, 2007, doi:10.1039/b701782k)."], "notes_on_the_results": {"notes": ["DFT reaches this structure both by itself and after a learned potential has taken the relaxation's first steps. No distortion of lower symmetry was looked for, except any that an order of spins or orbitals brings, so the crystal may be unstable against one.", "The crystal's relaxation moved far from the starting structure.", "Its volume ends 6% smaller than in the measured structure from which it began. The calculation leaves out thermal and zero-point expansion.", "The strongest bonds, judged by their lengths, form chains, and the shortest contact between those is O–H at 1.86 Å. Between atoms other than H it is O–N at 2.87 Å.", "No moments survive from a start with parallel spins.", "The band gap is direct, at the zone-boundary point k = (0.5, 0, −0.5). The valence bands are as high at the zone-boundary point k = (−0.5, 0.5, 0.5), to within 0.01 eV. Here k is in the reciprocal axes of the conventional cell."]}, "run_times": {"relaxation_and_ground_state": ["The learned potential PET-MAD, first guess at the structure, which DFT may not use (57 atoms): 38 s on 4 vCPUs (AMD EPYC).", "r²SCAN+rVV10 single point, 2 runs (57 atoms, 18 k-points, spin-polarised): 15 to 17 s each on 16 vCPUs (AMD EPYC).", "r²SCAN+rVV10 relaxation, 5 runs (57 atoms): from 11 s (18 k-points, 2 steps) to 55 s (18 k-points, 16 steps) on 16 vCPUs (AMD EPYC), summing to 2.8 min.", "r²SCAN+rVV10 single point with band energies, 3 runs (57 atoms, 18 k-points): from 20 s (bands at 15 k-points) to 33 s (bands at 108 k-points) on 16 vCPUs (AMD EPYC), summing to 84 s.", "Together these used 78 vCPU-minutes."]}}